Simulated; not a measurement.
{"film": "amorphous In–Ga–Zn oxide (In:Ga:Zn = 5:1:3)", "defect": "an oxygen vacancy", "series": "Oxygen vacancies in amorphous In–Ga–Zn oxide (In:Ga:Zn = 5:1:3), from site to site", "method": "Plane-wave PAW DFT in our DFT code, at the one k-point (¼, ¼, ¼) and at the film's own fixed lattice. r²SCAN found the structures, with the middle of a smooth cutoff at 330 eV in the searches and then at 540 eV. HSE06, DD-PBE0 and HISS are single points at those structures, at 510 eV. DD-PBE0 has 1/ε∞ = 0.255 of exact exchange, by the film's calculated ε∞, and HISS is a double range-separated hybrid. An even number of electrons was relaxed without spin, and then tested for a lower magnetic state in r²SCAN, but in the hybrids only at saddles with a narrow gap. \"HSE06, relaxed\" is no single point, but has each structure converged again in HSE06. At each charge DFT relaxed starting structures about the site, and for a full shell that stayed there a learned potential proposed more. The lowest form at the site was taken, which needn't be the lowest in the cell. Where hops were searched, it then settled, step by step, into any lower minimum that it reaches with its electrons kept, either over less than 0.2 eV or, if that minimum is no hop away, by a way no higher than its lowest hop. Values are for the settled form unless they say otherwise. A vacancy lies at that O site of the perfect film which is left over when all O are matched to those by the least movement, so it can move while trapped electrons stay on some of the same metals. An ionised one often settles at another site, and its main level then includes that move. Annealing, which wasn't done, would let an ionised one find lower sites and the glass close up further about it, and so raise its levels. A formation energy has the Fermi level at the conduction edge, counts O from ½O₂ and H from ½H₂ at rest, and has Kumagai and Oba's correction for a charge's images. A level (q/q′) is the Fermi level at which those charges tie. Levels are counted from the same method's conduction edge in the perfect cell, with its atoms at rest, so a negative one is in the gap and a positive one in the band. That edge is at Γ, from a 2×2×2 mesh. Electrons that spread over more than a quarter of the atoms are the band's, and give no value. Atoms' shares and charges, lengths and harmonic wavenumbers are r²SCAN's. A free energy adds the ideal gas and three modes for each atom that comes or goes, and no other change in the film's vibrations or edges. To see whether the glass itself had relaxed, each full shell's form was undone, with any missing O put back in the best of up to 25 holes. A form one hop away wasn't, and may include such a gain. It's the end of one of the lowest few hops, and others may end lower. In, Ga and Zn count as bonded to O within 2.65, 2.35 and 2.5 Å, and to H within 2.45, 2.2 and 2.25. A bond to O is broken or made if it passes that by 0.15 Å on both sides. Coordinates are in Å from the O, the vacant site, the H or the middle of two H.", "film's_making": "The film is modelled by 6 cubic, periodic and stoichiometric cells of 168 atoms, with no surface and no hydrogen of their own. A learned potential cooled each from a melt, at 10 K/ps from 1,900 to 700 K, at no pressure. 2 more of this film's cells were dropped for beginning to crystallise. r²SCAN relaxed the cells to zero pressure, though a cube keeps a shear stress of about 1 GPa, and aged them: it put a vacancy (neutral, and +2) or a proton at each O, or a hydride beside each metal atom, relaxed, undid that and relaxed again, and kept any form that was over 0.04 eV lower with no O–O or metal–metal bond. A wider search can still find lower ones. A sputtered or ALD film isn't made so, and its structure may differ.", "known_errors": "At 34 sites r²SCAN's search was repeated with twice the effort and another seed. Of their 60 forms, 49 kept their energy within 0.05 eV. Seven came out lower, by up to 0.4 eV (about 30% of r²SCAN's gap), and four higher, by up to 0.75. Forms in five compositions were relaxed again in cells eight times as large, in r²SCAN at the lower cutoff and with no new search. Some bare vacancies then gave their electrons to the band, and fell by 0.4 to 1.5 eV (30% of r²SCAN's gap or more), so the small cell can hold forms that a film wouldn't. They were all three neutral ones whose filled level lay within 0.3 eV of the conduction edge, three of 13 from there to 0.7, and seven of nine at +1 within 0.6, but none of 13 deeper forms. With electrons kept at the defect, 39 levels moved by 0.05 eV (root mean square; 4% of that gap), and 81 formation energies by 0.06, but 20 others, in which more than five atoms move over 0.5 Å, by 0.18 (15%). At the same structures, 16 r²SCAN levels differed in VASP by 0.04 eV, and 40 formation energies by 0.07 (root mean squares; 3 and 5% of the gap). From each method's conduction edge, 29 levels lay on average 0.57 eV higher in r²SCAN than in the RPA with G₀W₀'s edge, and 0.40 higher in HSE06 (19 and 14% of G₀W₀'s gap). DD-PBE0's and HISS's differed from the RPA's by 2 and 5% of it (root mean squares), though their gaps are 17% wider. Where the ionised vacancy barely stays at its site, how far it settles depends on the search. ", "lab_check": "We found no measured thermodynamic level or formation energy of this defect in an amorphous film, so those and their trends with composition are unchecked. In crystalline ZnO, each method makes the vacancy deep, with no stable +1 charge, as is observed. Its filled level's depth there was 32% (1.0 eV) less than its absorption peak's energy in HSE06, which misses our bar of 0.8 eV, and 9 to 11% less in DD-PBE0 and HISS. With no bar set, 53 neutral vacancies' filled levels in amorphous InGaZnO₄ were compared with the mean optical depths of states in two sorts of transistor, which were put down to vacancies only by comparison with DFT. On average HSE06's were 17 and 31% too shallow, DD-PBE0's 36 and 13% too deep, and HISS's within 15%. HSE06's gap of amorphous InGaZnO₄ is 21% under measured ones, and DD-PBE0's and HISS's are 8 to 9% over.", "cell": {"atoms": "In40 Ga8 Zn24 O96", "side_Å": 12.89, "film's_density_g/cm³": 6.31}, "site": "cell 1, site 108 (In2GaZn), an O that was chosen at random, apart from its cell's others", "that_O_in_the_perfect_film": {"its_metals_(and_how_many_O_each_has)": "Ga at 1.92 Å (4 O), Zn at 2.14 Å (5 O), In at 2.26 Å (6 O), In at 2.28 Å (6 O)", "Bader_charge_e": -1.3, "electron's_potential_energy_over_the_mean_at_O_eV": -0.49, "atoms_within_3.5_Å_xyz": "O 0.00 0.00 0.00; Ga -1.17 -1.32 -0.75; Zn -0.30 2.11 0.23; In 0.37 -1.42 1.71; In 1.86 0.26 -1.29; O -0.34 -2.79 0.08; O 1.64 2.28 -0.55; O -2.82 -1.16 0.15; O -1.30 -1.29 -2.55; O -1.02 2.50 -1.66; O 2.26 -2.06 0.88; O 1.74 -1.78 -2.00; O -1.46 -0.97 2.84; O 0.84 1.12 -3.04; O 1.67 -0.27 2.91; In -1.36 0.83 -3.07"}, "cell's_gap_eV": {"r²SCAN": 1.08, "HSE06": 2.11, "DD-PBE0": 2.85, "HISS": 3.04, "HSE06, relaxed": 2.16}, "calculated_static_permittivity_in_the_correction": 14.3, "charges": [{"charge": "+2", "starting_structures": "28, of which 8 went to another place or bonding", "film's_change": {"furthest_move": "O by 1.07 Å", "move_over_0.5_Å": "3 O, 1 Ga and 3 Zn", "bonds_broken": "1 In–O and 2 Zn–O", "bonds_made": "2 In–O, 1 Ga–O and 2 Zn–O"}, "atoms_within_3.5_Å_xyz": "O 1.93 -1.21 0.36; In 0.35 -1.47 1.76; In 1.90 0.09 -1.35; Zn -0.32 2.48 0.21; O 1.51 2.07 -0.49; O -0.23 -2.84 0.17; Ga -1.74 -2.25 -0.76; O -1.07 2.36 -1.57; O -2.86 -1.08 0.18; O -1.43 -0.86 2.75; O -1.49 -1.53 -2.40; O 0.79 0.99 -3.00; O 1.63 -1.87 -2.18; In -1.38 0.62 -2.95; O 1.67 -0.32 2.94", "formation_energy_eV": {"r²SCAN": 3.64, "HSE06": 3.69, "DD-PBE0": 4.36, "HISS": 4.69}, "of_which_the_images'_correction_in_r²SCAN_eV": 0.29, "a_lower_form_one_hop_away": {"hop": "the vacancy moves", "barrier_in_r²SCAN_eV": 0.7, "formation_energy_eV": {"r²SCAN": 2.33, "HSE06": 2.47, "DD-PBE0": 3.14, "HISS": 3.59, "HSE06, relaxed": 2.56}}}, {"charge": "+1", "starting_structures": "7, of which 2 gave electrons to the conduction band", "trapped_electrons": {"of_the_highest_filled_level": "Ga with 3 O has 17% (and gains 0.35 e), In with 5 O has 9% (and gains 0.17 e), In with 5 O has 8% (and gains 0.17 e)", "closest_of_those_metals": "Ga–In at 3.01 Å, against 2.91 in the perfect film"}, "film's_change": {"furthest_move": "O by 0.91 Å", "move_over_0.5_Å": "3 O and 1 Zn", "bonds_broken": "2 In–O and 4 Zn–O", "bonds_made": "1 In–O and 4 Zn–O"}, "trapped_electrons'_Kohn–Sham_level_eV": {"r²SCAN": -0.35, "HSE06": -0.78, "DD-PBE0": -1.46, "HISS": -1.26}, "formation_energy_eV": {"r²SCAN": 4.48, "HSE06": 4.51, "DD-PBE0": 4.86, "HISS": 5.28}, "of_which_the_images'_correction_in_r²SCAN_eV": 0.11}, {"charge": "0", "starting_structures": "35", "trapped_electrons": {"of_the_highest_filled_level": "Ga with 3 O has 18% (and gains 0.64 e), In with 4 O has 12% (and gains 0.40 e)", "closest_of_those_metals": "Ga–In at 2.99 Å, against 3.47 in the perfect film"}, "film's_change": {"furthest_move": "O by 0.88 Å", "move_over_0.5_Å": "3 O and 2 Zn", "bonds_broken": "3 In–O and 4 Zn–O", "bonds_made": "1 In–O and 3 Zn–O"}, "atoms_within_3.5_Å_xyz": "Ga -1.04 -1.26 -0.84; In 1.58 0.08 -1.42; In 0.38 -1.36 1.62; Zn -0.30 2.49 0.15; O 1.54 2.14 -0.56; O -1.28 -0.36 2.46; O -0.34 -2.83 0.01; O -2.74 -1.09 0.02; O 2.26 -1.91 0.71; O -1.36 -1.21 -2.65; O -1.03 2.53 -1.75; O 1.71 -0.19 2.82; O 1.67 -1.97 -2.14; O 0.80 1.11 -3.17", "trapped_electrons'_Kohn–Sham_level_eV": {"r²SCAN": -0.45, "HSE06": -0.97, "DD-PBE0": -1.65, "HISS": -1.45, "HSE06, relaxed": -1.03}, "formation_energy_eV": {"r²SCAN": 4.38, "HSE06": 4.24, "DD-PBE0": 4.27, "HISS": 4.74, "HSE06, relaxed": 4.25}, "a_lower_form_one_hop_away": {"hop": "the vacancy moves", "barrier_in_r²SCAN_eV": 1.88, "formation_energy_eV": {"r²SCAN": 3.73, "HSE06": 3.56, "DD-PBE0": 3.58, "HISS": 3.98, "HSE06, relaxed": 3.53}}}], "level_(+2/0)_from_the_conduction_edge_eV": {"r²SCAN": 0.37, "HSE06": 0.27, "DD-PBE0": -0.04, "HISS": 0.03}, "that_level_with_the_lower_forms_one_hop_away_eV": {"r²SCAN": 0.7, "HSE06": 0.54, "DD-PBE0": 0.22, "HISS": 0.2, "HSE06, relaxed": 0.49}, "stable_charge_at_the_conduction_edge,_before_any_hop": {"r²SCAN": "+2", "HSE06": "+2", "DD-PBE0": "0", "HISS": "+2"}, "those_methods_agree_on_it": false, "levels_with_every_charge_at_the_chosen_site_eV": {"(+2/+1)": {"r²SCAN": 0.84, "HSE06": 0.82, "DD-PBE0": 0.5, "HISS": 0.59}, "(+1/0)": {"r²SCAN": -0.1, "HSE06": -0.27, "DD-PBE0": -0.59, "HISS": -0.54}}, "correlation_energy_U_there,_the_second_electron's_level_less_the_first's_eV": {"r²SCAN": -0.93, "HSE06": -1.09, "DD-PBE0": -1.09, "HISS": -1.12}, "notes": ["At charge +2, relaxing in HSE06 led to another structure, with a move of 0.5 Å, so that has no value.", "At charge +2, the film doesn't go back once the defect is undone, but in r²SCAN stays 0.36 eV over where it began.", "At charge +1, in r²SCAN, the highest filled level lies over the conduction edge or within 0.6 eV of it, so in a larger cell the band may take its electrons.", "At charge +1, relaxing in HSE06 led to another structure, with a move of 0.5 Å, so that has no value.", "In DD-PBE0, the other charge is the stable one after that hop."], "note_on_the_runs": "A run of rough relaxations has up to four, with the time of all and the steps of the longest.", "run_times": ["rough r²SCAN relaxations of a search, in our DFT code, 42 runs (167 to 168 atoms): 58 to 862 s each on 8 vCPUs (AMD EPYC, Intel Xeon).", "relaxations with a learned potential, and not DFT, 2 runs (167 atoms): 6 to 10 s each on one shared H100.", "r²SCAN relaxation and single point, in our DFT code, 5 runs (167 to 168 atoms): 223 to 316 s each on 8 vCPUs (AMD EPYC, Intel Xeon).", "single points in HSE06, DD-PBE0, HISS, with the search for lower states, in our DFT code, 4 runs (167 to 168 atoms): 40 to 153 s each on one H200.", "HSE06 relaxation and single point, in our DFT code, 4 runs (167 to 168 atoms): 23 to 65 s each on one H200.", "rough r²SCAN relaxations of a search, in our DFT code, 4 runs (167 atoms): 169 to 340 s each on 4 vCPUs (Intel Xeon).", "the molecule O₂ in each method, in our DFT code (2 atoms): 43 s on one H200.", "r²SCAN force constants by finite differences, in our DFT code (168 atoms): 235 s on 8 vCPUs (AMD EPYC).", "r²SCAN relaxation and single point, in our DFT code (168 atoms): 18 s on one H200.", "single points in r²SCAN, HSE06, DD-PBE0, HISS, with the search for lower states, in our DFT code (168 atoms): 125 s on one H100.", "single points in HSE06, with the search for lower states, in our DFT code (168 atoms): 44 s on one H200."]}